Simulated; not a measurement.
{"formula": "CsGeI2Br", "space_group": "Cm", "property": "relaxed structure and formation energy", "method": {"name": "r²SCAN+rVV10", "program": "dft"}, "notes": ["A learned potential took the relaxation's first steps, and DFT finished it. No distortion of lower symmetry was looked for, except any that an order of spins or orbitals brings, so the crystal may be unstable against one.", "The values with spin–orbit coupling rest on a further run, with no atom moved. All the others leave it out.", "The hull is built from a list of measured and predicted phases of these elements, in the same method. Most of those were relaxed by a learned potential and then loosely by DFT, which in a few left the potential's cell as it was.", "Our list of phases has no other structure of this formula, so none was compared."], "caution": "Some of these results are doubtful; see the notes after them.", "values": {"formation_energy_eV_per_atom": -1.031, "energy_above_hull_meV_per_atom": 4, "cohesive_energy_eV_per_atom": 2.88, "band_gap_eV": 0.84, "gap_is_direct": true, "least_direct_gap_eV": 0.84, "density_g_per_cm3": 4.52, "volume_Å3_per_atom": 39.64, "magnetic_order": "none", "formation_energy_with_spin_orbit_eV_per_atom": -1.021, "band_gap_with_spin_orbit_eV": 0.76, "least_direct_gap_with_spin_orbit_eV": 0.76, "dimensions_of_bonding": 3, "is_polar": true, "nearest_neighbours_Å": {"Ge–Br": 2.5, "Ge–I": 2.8, "Cs–I": 4.05}, "neighbours": {"Cs": "8 I at 4.05 to 4.15 Å and 4 Br (2 at 4.16, 1 at 4.19 and 1 at 4.26 Å) [CsI₈Br₄ cuboctahedron]", "Ge": "2 Br at 2.50 and 3.16 Å and 4 I (2 at 2.80 and 2 at 3.16 Å)", "I": "2 Ge at 2.80 and 3.16 Å (168° apart) and 4 Cs at 4.05 to 4.15 Å", "Br": "2 Ge at 2.50 and 3.16 Å (173° apart) and 4 Cs (2 at 4.16, 1 at 4.19 and 1 at 4.26 Å)"}, "lowest_mixture_of_other_formulas": [{"formula": "CsGeI3", "space_group": "R3m", "share_of_atoms": 0.667, "formation_energy_eV_per_atom": -0.933, "structure_is_from": "the Materials Project"}, {"formula": "CsGeBr3", "space_group": "R3m", "share_of_atoms": 0.333, "formation_energy_eV_per_atom": -1.239, "structure_is_from": "the Materials Project"}], "energy_above_that_mixture_meV_per_atom": 4}, "structure": {"cell": {"a": 8.446, "b": 8.316, "c": 5.646, "beta": 91.41}, "sites": [["Cs", "2a", 0, 0, 0], ["Ge", "2a", 0.4758, 0, 0.5437], ["I", "4b", 0.2534, 0.2488, 0.4981], ["Br", "2a", 0.4957, 0, 0.9856]], "relaxed_in": "r²SCAN+rVV10", "before_relaxation": {"source": "a calculated one, made by putting other elements into a structure from the Materials Project or the Crystallography Open Database and relaxing it with the learned potential PET-OMat", "space_group": "Cm", "cell": {"a": 8.735, "b": 8.588, "c": 5.867, "beta": 92.51}, "sites": [["Cs", "2a", 0, 0, 0], ["Ge", "2a", 0.4667, 0, 0.5476], ["I", "4b", 0.2547, 0.2457, 0.4999], ["Br", "2a", 0.4949, 0, 0.9772]]}}, "notes_on_the_results": {"notes": ["Through its 4 I and 2 Br, Ge shares corners with 6 Ge (Ge–Br/I–Ge 168 to 173°). That count leaves out Cs.", "The formation energy is relative to bcc Cs, diamond Ge, solid I₂ and solid Br₂.", "No moments survive from a start with parallel spins.", "The band gap is direct, at the zone-boundary point k = (1, 0, −0.5). Here k is in the reciprocal axes of the conventional cell.", "At its size, the gap in r²SCAN+rVV10 is typically 20 to 40% too narrow, by our tests, and can be under half the real one."], "on_the_method": {"known_error": "On compounds with a large volume per atom in our tests, it missed measured formation enthalpies by 0.06 eV per atom and volumes by 1.7% on average. Its competing phases and elements may have used any of our builds. Put on one zero, their energies agreed within 0.13 meV per atom in nine of ten, but about one magnetic run in fifty ended in another state."}}, "run_times": {"relaxation_and_ground_state": ["r²SCAN+rVV10 single point, 2 runs (5 atoms): 15 s (32 k-points) and 20 s (48 k-points, spin-polarised) on 4 vCPUs (Intel Xeon).", "r²SCAN+rVV10 relaxation (5 atoms, 48 k-points, 8 steps): 33 s on 4 vCPUs (Intel Xeon).", "r²SCAN+rVV10 relaxation (5 atoms, 200 k-points, 7 steps): 12 s on 16 vCPUs (AMD EPYC).", "r²SCAN+rVV10 single point with band energies, 2 runs (5 atoms, 48 k-points): 20 s (bands at 5 k-points) and 24 s (bands at 107 k-points) on 4 vCPUs (Intel Xeon).", "r²SCAN+rVV10+SOC single point with band energies (5 atoms, 32 k-points, bands at 10 k-points): 39 s on 4 vCPUs (Intel Xeon).", "Together these used 13 vCPU-minutes."]}}